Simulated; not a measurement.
{"formula": "Cs2CaPuCl6", "space_group": "Fm-3m", "property": "electric field gradients and quadrupole couplings", "method": {"name": "r²SCAN+U (U = 1 eV on Pu)", "program": "dft", "known_error": "In our tests on 74 crystals, none a known magnet or with a U, 83 quadrupole couplings lay typically 10% from the measured ones, but small ones can be far off, and in four salts with nearly degenerate d orbitals Fe's Mössbauer splittings were mostly 1.6 to 3 times too large."}, "notes": ["The gradients are for atoms at rest. Vzz is the tensor's principal value of largest size. A coupling is the size of eQVzz/h, for the isotope's tabulated quadrupole moment Q (Stone, IAEA, INDC(NDS)-0833, 2021).", "Spin–orbit coupling is left out, which can move the gradients at and beside Pu. In our tests it moved some heavy elements' by next to nothing, and Bi's in Bi₂Se₃ by over half.", "The gradients are those of the magnetic state, whose order, uneven filling of the orbitals or slight distortion can give a site a gradient or an asymmetry that the structure's symmetry forbids. Where it makes a site's atoms differ, the largest is given. An NQR line leaves out the hyperfine field of that order, which would split it.", "The remaining notes are on the crystal's structure and ground state.", "In our tests, r²SCAN+U put plutonium's dihalides, Pu₂Cl₅ and Pu₂Br₅ 40 to 110 meV per atom below mixtures of the metal and the trihalide. That is doubtful, since a study of the phase diagram of Pu and PuCl₃ found no lower chloride (Los Alamos report LADC-5728).", "The ground state's two gaps alone don't show whether spin–orbit coupling has inverted the bands.", "With spin–orbit coupling a gap in r²SCAN+U is usually too narrow, unless the bands are inverted, so it needn't be nearer the real one than the gap without.", "r²SCAN+U can choose the wrong magnetic order, or give one to a crystal that really has none."], "caution": "The crystal's structure or ground state is in some doubt; see the notes after the results.", "structure": {"cell": {"a": 11.068}, "sites": [["Cs", "8c", 0.25, 0.25, 0.25], ["Ca", "4a", 0, 0, 0], ["Pu", "4b", 0.5, 0.5, 0.5], ["Cl", "24e", 0.244, 0, 0]], "relaxed_in": "r²SCAN+U (U = 1 eV on Pu)", "starting_structure": "a calculated one from the Alexandria database"}, "values": {"sites": {"Cs": {"Vzz_1e21_V_per_m2": -0.023, "asymmetry": 0.0, "isotope": "133Cs", "quadrupole_coupling_size_MHz": 0.0019, "highest_NQR_line_MHz": 0.0004}, "Ca": {"Vzz_1e21_V_per_m2": -0.067, "asymmetry": 0.0, "isotope": "43Ca", "quadrupole_coupling_size_MHz": 0.067, "highest_NQR_line_MHz": 0.014}, "Pu": {"Vzz_1e21_V_per_m2": null}, "Cl": {"Vzz_1e21_V_per_m2": 2.83, "asymmetry": 0.07, "Vzz_axis": "along ⟨100⟩ (along its bonds to Ca and Pu)", "isotope": "35Cl", "quadrupole_coupling_size_MHz": 5.58, "highest_NQR_line_MHz": 2.79}}}, "ground_state": {"method": "r²SCAN+U", "program": "dft", "energy_above_hull_meV_per_atom": 6, "magnetic_order": "ferromagnetic", "kind_of_order_is_decided_in_this_method": false}, "notes_on_the_results": {"notes": ["In 10²¹ V/m², Vzz comes out as +1.21 (asymmetry 0.00) at Pu. That isn't given as a value, since the f shell may be partly filled, and this calculation can't be relied on for which of its orbitals are filled.", "Among the atoms of Cl, Vzz lies along 3 different directions.", "By Löwdin's projections, Cl's p orbital along the axis of Vzz holds 1.79 electrons, and the two across it 1.85 each on average. These counts move charge from anions to cations, so they compare only between sites with like neighbours, and to about 0.03 electron. In our tests an imbalance of under 0.2 electron followed the gradient poorly.", "The remaining notes are on the crystal's structure and ground state.", "The lowest calculated mixture of competing phases rests on the fitted energy of Pu, with which that metal's compounds can be off by 1 eV for each of its atoms. Alloys and other metal-rich compounds of Pu are left out in r²SCAN+U, and one of them might lower the mixture.", "The ground state's moments on plutonium are the spins alone, without the orbital moments that spin–orbit coupling brings. The real moments on plutonium, and their order, may be quite different, or they may vanish.", "The magnetic order is undecided, since the lowest states are too close to rank with confidence. The spins lie 7.8 Å or more apart and hardly couple, so they would be paramagnetic at all but the lowest temperatures.", "The gap depends on the order: in r²SCAN+U and on the same k-points, another state, with opposed spins and no net moment, has a gap that is 0.06 eV wider.", "An order of the f orbitals strains the crystal by up to 0.3% and shifts atoms by up to 0.02 Å, which is averaged out in the structure that is given.", "The electrons with a U may settle in several states, and this is the lowest that a search found in this cell."]}, "run_times": {"this_property": ["r²SCAN+U single point with electric field gradients (10 atoms, 128 k-points, spin-polarised): 66 s on 4 vCPUs (Intel Xeon).", "r²SCAN+U single point (10 atoms, 128 k-points, spin-polarised): 36 s on 4 vCPUs (Intel Xeon).", "Together these used 6.8 vCPU-minutes."]}}